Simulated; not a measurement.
{"formula": "Mg3(PO4)2", "space_group": "P2_1/c", "property": "relaxed structure and ground state", "method": {"name": "optB88-vdW", "program": "VASP 6.6.1", "in_general": "The crystal is relaxed with density functional theory in VASP, a plane-wave PAW code, using optB88-vdW, a nonlocal van der Waals functional, with spin. DFT starts from a learned potential's guess (PET-MAD or PET-OMat) where that lies near the starting structure, and from the starting structure too where the guess goes far. A few collinear magnetic orders are tried wherever a moment survives, and the relaxation keeps the starting symmetry unless such an order lowers it. All this is at 0 K, for perfectly ordered crystals, without zero-point energy, spin–orbit coupling or a Hubbard U. VASP gives the energies, forces and stresses, and our own optimiser moves the atoms and the cell, with the stress corrected for the finite cutoff."}, "structure": {"cell": {"a": 5.112, "b": 8.254, "c": 8.879, "beta": 121.1}, "sites": [["Mg", "2a", 0, 0, 0], ["Mg", "4e", 0.011, 0.1429, 0.6077], ["P", "4e", 0.3389, 0.6952, 0.3024], ["O", "4e", 0.1843, 0.6347, 0.7408], ["O", "4e", 0.1933, 0.5749, 0.1454], ["O", "4e", 0.2641, 0.645, 0.4442], ["O", "4e", 0.3137, 0.1988, 0.1224]], "relaxed_in": "optB88-vdW", "starting_structure": "a measured one from the Crystallography Open Database", "before_relaxation": {"space_group": "P2_1/c", "cell": {"a": 5.071, "b": 8.282, "c": 8.832, "beta": 120.93}, "sites": [["Mg", "2a", 0, 0, 0], ["Mg", "4e", 0.0175, 0.1432, 0.6095], ["P", "4e", 0.3359, 0.6946, 0.3004], ["O", "4e", 0.1878, 0.6371, 0.7408], ["O", "4e", 0.1914, 0.5759, 0.1455], ["O", "4e", 0.2599, 0.6446, 0.4411], ["O", "4e", 0.3226, 0.1995, 0.1262]]}}, "values": {"volume_Å3_per_atom": 12.34, "density_g_per_cm3": 2.72, "formation_energy_eV_per_atom": -2.825, "band_gap_eV": 5.18, "least_direct_gap_eV": 5.21, "magnetic_order": "none"}, "measured": ["Measured at 296 K: a = 5.071 Å, b = 8.282 Å, c = 8.832 Å and β = 120.93° (Hong et al., Acta Crystallographica C, 2010; COD 2017953). The relaxed volume is 0.8% larger. In the measured cell, the relaxed fractional coordinates put every atom within 0.04 Å of its measured place."], "notes_on_the_results": {"notes": ["Relaxed Mg₃(PO₄)₂: space group P2_1/c, 26 atoms in the primitive cell, 12.34 Å³ per atom, 2.72 g/cm³", "Neighbours: Mg1 has 6 O (2 at 2.05, 2 at 2.15 and 2 at 2.16 Å) [MgO₆ octahedron, angles 81 to 99°]. Mg2 has 5 O at 1.97 to 2.14 Å. P has 4 O (1 at 1.54, 2 at 1.55 and 1 at 1.56 Å). O1, O2, O3 and O4 have 1 P at 1.54 to 1.56 Å and 2 Mg at 1.97 to 2.16 Å. The shortest Mg–Mg distance is 3.00 Å.", "Formation energy: −2.825 eV per atom, from hcp Mg (space group P6_3/mmc), black P (space group Cmce; measured enthalpies usually start from red P or else from white P, which lies higher) and O₂ molecules.", "Magnetism: no moments survive from a start with parallel spins.", "Band gap (optB88-vdW): 5.18 eV, indirect, from a point near k = (0, 0, 0.33) to Γ. At their nearest, the two edges' k-points lie 0.28 Å⁻¹ apart. The least direct gap is 5.21 eV, at Γ. Here k is in the reciprocal axes of the conventional cell."]}, "run_times": {"this_calculation": ["VASP, optB88-vdW single point, 2 runs (26 atoms): 66 s (16 k-points, spin-polarised, light settings) and 96 s (60 k-points) on 32 vCPUs.", "The learned potential PET-OMat, finite-difference Hessian to precondition DFT's relaxation (26 atoms): 14 s on 4 vCPUs (AMD EPYC).", "VASP, optB88-vdW relaxation (26 atoms, 16 k-points, 3 steps): 2.2 min on 32 vCPUs (Intel Xeon).", "VASP, optB88-vdW single point with band energies (26 atoms, 36 k-points, bands at 106 k-points): 4.6 min on 32 vCPUs (AMD EPYC).", "Together these used 5.1 vCPU-hours."]}}